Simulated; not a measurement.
{"formula": "Mn3NiRh4", "space_group": "Pmmm", "property": "relaxed structure and formation energy", "method": {"name": "r²SCAN", "program": "dft", "known_error": "On magnetic metals in our tests, it missed measured formation enthalpies by 0.08 eV per atom and volumes by 2% on average. Its competing phases and elements may have used any of our builds. Put on one zero, their energies agreed within 0.13 meV per atom in nine of ten, but about one magnetic run in fifty ended in another state."}, "notes": ["A learned potential took the relaxation's first steps, and DFT finished it. No distortion of lower symmetry was looked for, except any that an order of spins or orbitals brings, so the crystal may be unstable against one.", "The hull is built from a list of measured and predicted phases of these elements, in the same method. Most of those were relaxed by a learned potential and then loosely by DFT, which in a few left the potential's cell as it was.", "In our tests the cohesive energies of 22 transition metals missed by 0.4 eV per atom on average, and a compound carries its elements' errors in proportion.", "The states at the Fermi level are averaged over about 0.1 eV.", "A label such as Mn1 counts that element's sites, in the structure's order.", "The formation energy is relative to antiferromagnetic δ-Mn (lower in r²SCAN than its usual form), ferromagnetic fcc Ni and fcc Rh.", "Our list of phases has no other structure of this formula, so none was compared.", "A non-collinear magnetic order, of which none was calculated, may be lower.", "r²SCAN can give a metal moments that are too large, or that the real one lacks, and can choose the wrong order.", "r²SCAN's large moments on Mn made several metals' volumes over 5% too large in our tests."], "caution": "Some of these results are doubtful; see the notes after them.", "structure": {"cell": {"a": 3.561, "b": 3.854, "c": 7.726}, "sites": [["Mn", "1a", 0, 0, 0], ["Mn", "2r", 0, 0.5, 0.258], ["Ni", "1c", 0, 0, 0.5], ["Rh", "1f", 0.5, 0.5, 0], ["Rh", "1h", 0.5, 0.5, 0.5], ["Rh", "2s", 0.5, 0, 0.2535]], "relaxed_in": "r²SCAN", "before_relaxation": {"source": "a calculated one from the Alexandria database", "space_group": "Pmmm", "cell": {"a": 3.503, "b": 3.91, "c": 7.87}, "sites": [["Mn", "1a", 0, 0, 0], ["Mn", "2r", 0, 0.5, 0.261], ["Ni", "1c", 0, 0, 0.5], ["Rh", "1f", 0.5, 0.5, 0], ["Rh", "1h", 0.5, 0.5, 0.5], ["Rh", "2s", 0.5, 0, 0.2534]]}}, "values": {"formation_energy_eV_per_atom": -0.304, "energy_above_hull_meV_per_atom": 15, "cohesive_energy_eV_per_atom": 4.82, "band_gap_eV": 0.0, "states_at_fermi_level_per_eV_per_atom": 0.89, "unenhanced_sommerfeld_coefficient_mJ_per_K2_per_mol_of_atoms": 2.1, "density_g_per_cm3": 9.95, "volume_Å3_per_atom": 13.26, "magnetic_order": "ferrimagnetic", "kind_of_order_is_decided_in_this_method": false, "net_moment_μB_per_formula_unit": 4.29, "dimensions_of_bonding": 3, "is_polar": false, "nearest_neighbours_Å": {"Mn–Rh": 2.58, "Ni–Rh": 2.61}, "neighbours": {"Mn1": "8 Rh (4 at 2.62 and 4 at 2.65 Å) and 4 Mn at 2.77 Å [cuboctahedron]", "Mn2": "8 Rh (2 at 2.58, 4 at 2.62 and 2 at 2.67 Å), 2 Ni at 2.69 Å and 2 Mn at 2.77 Å [cuboctahedron]", "Ni": "8 Rh (4 at 2.61 and 4 at 2.62 Å) and 4 Mn at 2.69 Å [cuboctahedron]", "Rh1": "8 Mn (4 at 2.62 and 4 at 2.67 Å) and 4 Rh at 2.75 Å [cuboctahedron]", "Rh2": "4 Mn at 2.58 Å, 4 Ni at 2.62 Å and 4 Rh at 2.71 Å [cuboctahedron]", "Rh3": "2 Ni at 2.61 Å, 6 Mn (4 at 2.62 and 2 at 2.65 Å) and 4 Rh (2 at 2.71 and 2 at 2.75 Å) [cuboctahedron]"}, "shortest_distances_of_other_pairs_Å": {"Ni–Ni": 3.56}, "lowest_mixture_of_other_formulas": [{"formula": "MnRh", "space_group": "Pm-3m", "share_of_atoms": 0.611, "formation_energy_eV_per_atom": -0.42, "structure_is_from": "the Materials Project"}, {"formula": "MnRh7", "space_group": "Fm-3m", "share_of_atoms": 0.222, "formation_energy_eV_per_atom": -0.129, "structure_is_by_analogy": true}, {"formula": "MnNi3", "space_group": "Pm-3m", "share_of_atoms": 0.167, "formation_energy_eV_per_atom": -0.203, "structure_is_from": "the Materials Project"}], "energy_above_that_mixture_meV_per_atom": 15}, "notes_on_the_results": {"notes": ["The magnetic order is undecided, since the lowest states are too close to rank with confidence."]}, "run_times": {"relaxation_and_ground_state": ["The learned potential PET-OMat, first guess at the structure, which DFT may not use (8 atoms): 9 s on 4 vCPUs (Intel Xeon).", "r²SCAN single point, 2 runs (8 atoms, 100 k-points, spin-polarised): 53 to 68 s each on 4 vCPUs (Intel Xeon).", "r²SCAN single point, 4 runs (8 atoms, spin-polarised, light settings): from 40 s (432 k-points) to 2.4 min (448 k-points) on 16 vCPUs, summing to 5.8 min.", "r²SCAN relaxation, 15 runs (spin-polarised): from 11 s (8 atoms, 336 k-points, 6 steps) to 82 s (8 atoms, 360 k-points, 11 steps) on 16 vCPUs, summing to 8.5 min.", "r²SCAN single point, 12 runs (8 atoms, spin-polarised, light settings): from 21 s to 70 s (both of those: 420 k-points) on 4 vCPUs (Intel Xeon), summing to 8.5 min.", "r²SCAN single point, 26 runs (spin-polarised): from 13 s (16 atoms, 220 k-points, light settings) to 78 s (16 atoms, 240 k-points, light settings) on 16 vCPUs, summing to 13 min.", "r²SCAN single point, with its SCF unconverged, 4 runs (8 atoms, spin-polarised, light settings): from 7.0 min (432 k-points) to 11 min (420 k-points) on 4 vCPUs (Intel Xeon), summing to 32 min.", "r²SCAN single point with band energies (8 atoms, 768 k-points, bands at 342 k-points, spin-polarised): 55 s on 16 vCPUs (Intel Xeon).", "Together these used 10 vCPU-hours."]}}